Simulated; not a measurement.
{"material": "amorphous As₃₈Ge₂₂Te₄₀", "nominal_atomic_percent": {"As": 38.0, "Ge": 22.0, "Te": 40.0}, "how_its_cells_were_made": "A learned potential (a NEP) cooled 6 melts of about 100 atoms (starting temperature 1200 K) at 0.7 K/ps, under 0.3 GPa, and another, PET-MAD, annealed them. VASP, in r²SCAN+rVV10 without spin, then relaxed each glass's atoms and volume at 0 K. The melts were cooled under a load, which was chosen to bring six trial glasses near their measured densities. So fast a quench leaves more disorder than a real glass has, and the composition may really crystallise or unmix.", "cell": "Number 6 of 6. One cell's values scatter about the glass's.", "atoms_in_the_cell": {"As": 38, "Ge": 22, "Te": 40}, "structure": {"method": "A learned potential's quench, last relaxed in r²SCAN+rVV10 by our DFT code.", "cubic_cell_side_angstrom": 14.466, "positions_angstrom": {"As": [[8.09, 6.87, 13.87], [8.96, 11.78, 4.03], [13.7, 13.25, 1.54], [1.26, 9.09, 0.42], [7.15, 13.52, 4.1], [11.72, 7.75, 8.38], [9.26, 1.82, 11.85], [11.9, 1.85, 7.21], [5.08, 8.56, 12.62], [1.95, 3.53, 0.92], [6.91, 14.33, 0.71], [12.47, 4.36, 1.82], [7.56, 8.92, 12.55], [9.35, 8.41, 7.98], [10.38, 3.56, 8.21], [13.84, 2.09, 13.78], [10.16, 2.03, 14.23], [7.97, 8.24, 5.88], [10.73, 13.07, 2.91], [9.43, 9.18, 1.83], [1.11, 2.05, 2.81], [5.55, 12.99, 2.27], [0.93, 12.1, 8.36], [10.32, 7.39, 0.34], [0.74, 2.16, 5.47], [9.55, 5.93, 4.13], [7.26, 8.03, 1.42], [11.99, 3.73, 13.94], [8.29, 0.65, 2.6], [6.38, 10.71, 1.83], [4.62, 7.66, 0.47], [5.62, 1.49, 12.06], [4.09, 9.98, 1.23], [2.7, 0.21, 2.62], [12.58, 11.36, 3.09], [1.34, 12.6, 2.65], [11.72, 2.27, 2.93], [2.3, 6.91, 14.36]], "Ge": [[6.99, 2.67, 3.2], [13.59, 1.24, 1.65], [0.11, 10.78, 10.32], [13.3, 12.65, 13.66], [6.85, 1.88, 6.71], [13.62, 7.22, 11.83], [0.11, 5.01, 8.7], [5.1, 1.44, 0.04], [3.09, 2.87, 8.69], [9.8, 8.38, 4.13], [12.82, 2.89, 5.11], [5.51, 14.45, 9.49], [7.26, 10.94, 13.97], [9.3, 10.93, 7.95], [10.27, 5.43, 1.86], [11.65, 11.76, 7.14], [4.63, 4.14, 5.3], [5.22, 7.25, 8.75], [3.33, 9.54, 3.55], [5.86, 11.99, 10.1], [12.14, 5.34, 7.96], [2.74, 10.6, 7.39]], "Te": [[0.97, 8.32, 10.37], [7.1, 10.64, 6.48], [7.84, 14.46, 8.16], [2.14, 13.7, 10.05], [9.25, 12.68, 14.16], [2.8, 0.13, 0.01], [3.3, 2.46, 11.38], [12.02, 13.63, 9.05], [5.53, 3.85, 8.01], [14.25, 2.32, 8.33], [7.26, 3.52, 11.75], [12.45, 0.3, 12.38], [12.0, 11.12, 10.36], [11.18, 7.67, 10.98], [14.43, 4.8, 11.47], [0.83, 8.97, 3.06], [1.95, 4.47, 5.62], [11.44, 10.83, 14.14], [4.91, 1.4, 4.98], [4.33, 9.87, 9.41], [1.77, 5.82, 2.21], [3.42, 0.26, 7.68], [1.86, 8.22, 6.68], [11.05, 3.42, 10.74], [7.75, 7.12, 9.63], [4.17, 7.68, 5.24], [14.27, 12.56, 4.81], [5.27, 12.13, 12.69], [1.06, 11.74, 12.6], [4.5, 3.61, 1.44], [3.66, 11.68, 5.11], [8.47, 3.79, 0.85], [8.61, 3.16, 5.35], [6.99, 6.21, 3.27], [4.87, 6.29, 11.29], [10.27, 13.56, 5.48], [12.6, 5.49, 5.34], [11.99, 9.35, 5.05], [13.37, 7.96, 14.37], [8.47, 11.68, 10.31]]}}, "density": {"method": "The volume that VASP's r²SCAN+rVV10 gave after the learned potential's quench.", "known_error": "It was about 4% under the measured density in 32 chalcogenide glasses and films.", "g_per_cm3": 5.24}, "thermal_conductivity": {"method": "Calculated by the harmonic theory of Allen and Feldman, in r²SCAN+rVV10 without spin, by our plane-wave PAW DFT code. That relaxed the cell's atoms again at its volume, to 0.003 eV/Å, and found its force constants by perturbation theory, at 300 eV and Γ. They were interpolated to 4×4×4 wavevectors, with the long-ranged forces of the Born charges. A mode's diffusivity sums its couplings to the others by the heat flux, and we gave that sum's delta function a Gaussian's standard deviation of 0.37 meV, which is four spacings of the lower half of the modes. The modes have Bose–Einstein statistics, and the structure is frozen at every temperature. Anharmonicity, the long free paths of sound waves, any electrons' heat and a film's interfaces are left out.", "known_error": "It usually reads low, and it failed its check on changes. For about 35 chalcogenide glasses and films at room temperature, it gave a median of about 0.75 of the measured value, and 0.6 to 1.15 for eight in ten. Most bulk selenides read about 0.7, as did Ge₂Sb₂Te₅, the best-measured film, while one laboratory's films and two Te-rich glasses mostly read high. It followed the changes among bulk Ge–Ga–Se glasses, but among like tellurides it did worse than assuming none. Other temperatures are unchecked, and many such glasses soften or crystallise below 600 K.", "at_300_k_w_per_m_k": 0.151, "along_x_y_and_z_at_300_k_w_per_m_k": [0.149, 0.141, 0.162], "by_temperature_w_per_m_k": {"100 K": 0.138, "150 K": 0.145, "200 K": 0.148, "250 K": 0.15, "300 K": 0.151, "400 K": 0.151, "500 K": 0.152, "600 K": 0.152}}, "dielectric_response": {"method": "Perturbation theory in r²SCAN+rVV10 by our DFT code, on one shifted k-point, with the ions' part from the harmonic modes at Γ. One soft mode can dominate that part in a cell.", "known_error": "These weren't checked against measurements, and defect levels in a quenched cell's gap can inflate them. In 99 chalcogenide cells the electronic constant was a median 6% above that of a method in VASP, and the static one 9%. In this cell, the program warned that the k-points may be too few for this response.", "electronic_dielectric_constant": 16.2, "static_dielectric_constant": 23.3, "mean_born_charges_e": {"As": 0.18, "Ge": 1.87, "Te": -1.2}}, "run_times": ["r²SCAN+rVV10 relaxation, perturbation theory with a field and Allen–Feldman sums in our DFT code (100 atoms): 1,235 s on 16 vCPUs (AMD EPYC)."]}